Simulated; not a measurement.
{"formula": "Sr4Fe3IrSi4", "space_group": "Pm", "property": "plasma frequency and Fermi velocity", "method": {"name": "r²SCAN+rVV10", "program": "The DFT code and BoltzTraP2 26.3.1", "known_error": "In our tests on 28 metals, its plasma frequencies missed the measured ones by 13% in the median and were mostly too high, most of all in the magnets Fe and FeSn, at 1.7 and 2.6 times the measured."}, "notes": ["BoltzTraP2 interpolated the bands from 744 irreducible k-points. The sums over the Fermi surface are at 300 K, without spin–orbit coupling. The plasma frequency is Drude's, unscreened. All electrons are taken to have one mean free path λ, which isn't calculated. Correlations that make electrons heavier are left out.", "These are the figures of the magnetic order that is given, and can change much with that order.", "The remaining notes are on the crystal's structure and ground state.", "r²SCAN puts the magnetic metals Cr, Fe and Co too low in energy beside many of their compounds, so one that has been made can seem unstable, most of all where that element is among its competing phases.", "r²SCAN+rVV10 can give a metal moments that are too large, or that the real one lacks, and can choose the wrong order."], "structure": {"cell": {"a": 3.961, "b": 3.993, "c": 18.016, "beta": 90.45}, "sites": [["Sr", "1a", 0, 0, 0], ["Sr", "1a", 0.0204, 0, 0.5006], ["Sr", "1b", 0.494, 0.5, 0.8069], ["Sr", "1b", 0.5102, 0.5, 0.3053], ["Fe", "1a", 0.484, 0, 0.6525], ["Fe", "1a", 0.505, 0, 0.1502], ["Fe", "1b", 0.0308, 0.5, 0.6552], ["Ir", "1b", 0.0055, 0.5, 0.1523], ["Si", "1a", 0.0075, 0, 0.2231], ["Si", "1a", 0.9863, 0, 0.7263], ["Si", "1b", 0.5031, 0.5, 0.0801], ["Si", "1b", 0.5292, 0.5, 0.5818]], "relaxed_in": "r²SCAN+rVV10", "starting_structure": "a calculated one, made by putting other elements into a structure from the Materials Project or the Crystallography Open Database and relaxing it with the learned potential PET-OMat"}, "values": {"plasma_frequency_eV": 1.24, "rms_fermi_velocity_1e5_m_per_s": 1.91, "resistivity_times_mean_free_path_1e-16_ohm_m2": 66.8, "lowest_plasma_frequency_eV": 0.88, "highest_plasma_frequency_eV": 1.53, "resistivity_times_mean_free_path_along_best_axis_1e-16_ohm_m2": 44.9, "resistivity_times_mean_free_path_along_worst_axis_1e-16_ohm_m2": 123}, "ground_state": {"method": "r²SCAN+rVV10", "program": "dft", "energy_above_hull_meV_per_atom": 114, "magnetic_order": "antiferromagnetic"}, "notes_on_the_results": {"notes": ["The plasma frequency is 1.53 eV along b, 1.24 at 10° from the normal to the bc plane and 0.88 at 10° from c, with a root mean square of 1.24. On their own k-mesh, these sums have 0.39 states per eV and atom at the Fermi level.", "The resistivity times λ is 44.9 × 10⁻¹⁶ Ω m² along b, 68.8 at 9° from the normal to the bc plane and 123 at 9° from c, with a harmonic mean of 66.8.", "The remaining notes are on the crystal's structure and ground state.", "The crystal's relaxation began in space group P-4m2 with 12 atoms in the primitive cell, and didn't keep that symmetry."]}, "run_times": {"this_property": ["r²SCAN+rVV10 single point with band energies, 8 runs (24 atoms, 160 k-points, spin-polarised): from 65 s (bands at 44 k-points) to 4.8 min (bands at 320 k-points) on 16 vCPUs (AMD EPYC), summing to 26 min.", "BoltzTraP2, band interpolation and Boltzmann transport, 4 runs (24 atoms, 26 bands): from 3 s (44 irreducible k-points) to 7 s (744 irreducible k-points) on 4 vCPUs (AMD EPYC), summing to 17 s.", "Together these used 7.1 vCPU-hours."]}}